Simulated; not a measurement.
{"formula": "Y3CuS2", "space_group": "Immm", "property": "orbital make-up of the electronic states", "method": {"name": "r²SCAN, with Löwdin's projections of the states", "program": "our DFT code", "known_error": "In our tests on 61 crystals, our DFT code and VASP agreed within 0.05 eV on a centre and 1 point on a share nine times in ten, but another choice of orbitals often changes a share by 10 to 60% of itself, and typically moves a centre by 0.1 eV, or by 0.3 for an early metal's d and 0.7 for a metal's p."}, "notes": ["Our DFT code projects the states on free atoms' orbitals, made orthogonal by Löwdin's method, and our own script averages over energy, so counts and shares are approximate.", "A shell's centre is the mean energy of the middle 80% of its filled states, over all its element's atoms, and its marks are the means around their 10% and 90% points. Its count includes its share of the bonds, so a formally empty shell has one too.", "Energies are from the Fermi level, and states are counted down to −12 eV, or −17 for Y 4d and S 3p. A shell may have gaps between its marks, so its centre is a mean and needn't be a level. Weight in a distant band can pull a mark far out, and the centre too.", "Densities of states are of both spins, and are converged to about 5%, except beside narrow peaks and in dips. Those at the Fermi level are averaged over about 0.1 eV, so beside a steep edge they take in its tail.", "The rest of the states lies in shells that aren't named, such as most elements' outer s, or in no orbital, as between the atoms. Most metals' empty p shells aren't projected on, so their neighbours' counts and shares take in part of that weight.", "The d shell of Y is wide enough to take in part of the neighbours' states, so its weight in the filled states and at the Fermi level can be too high."], "caution": "The crystal's structure or ground state is in some doubt; see the notes after the results.", "structure": {"cell": {"a": 3.853, "b": 5.6, "c": 12.161}, "sites": [["Y", "2a", 0, 0, 0], ["Y", "4i", 0, 0, 0.331], ["Cu", "2d", 0.5, 0, 0.5], ["S", "4j", 0.5, 0, 0.1668]], "relaxed_in": "r²SCAN", "starting_structure": "a calculated one from the Alexandria database"}, "values": {"filled_shells": {"Y 4d": {"electrons_per_atom": 2.2, "centre_eV": -2.6, "lower_mark_eV": null, "upper_mark_eV": -0.2}, "Cu 3d": {"electrons_per_atom": 9.7, "centre_eV": -3.16, "lower_mark_eV": -3.4, "upper_mark_eV": -3.0}, "S 3p": {"electrons_per_atom": 4.6, "centre_eV": -4.81, "lower_mark_eV": -5.8, "upper_mark_eV": -3.8}}, "states_at_the_fermi_level_per_eV_per_atom": 0.7, "mean_states_per_eV_per_atom_in_ranges_from_the_fermi_level": {"−1.5 to 0 eV": 0.44, "−0.3 to 0 eV": 0.85, "0 to 0.3 eV": 0.56, "0 to 1.5 eV": 0.4}, "shares_at_the_fermi_level_percent": {"Y 4d": 73, "S 3p": 4, "Cu 3d": 3, "the rest": 20}, "states_at_the_fermi_level_per_eV_per_atom_of_its_element": {"Y 4d": 1.03, "Cu 3d": 0.11, "S 3p": 0.087}}, "ground_state": {"method": "r²SCAN", "program": "our DFT code", "energy_above_hull_meV_per_atom": 62, "magnetic_order": "ferromagnetic", "kind_of_order_is_decided_in_this_method": false}, "notes_on_the_results": {"notes": ["Part of Y 4d lies far down, among the s bands, which pull its lower mark down to −8.3 eV, so that isn't given as a value.", "Within 1.5 eV of the Fermi level the density of states, per eV and atom and averaged over about 0.1 eV, is highest (0.99) at −0.35 eV. It stays above half of that from −0.68 to +0.23 eV. Unaveraged, it is under 0.002, as in a gap or a very light band, from about −2.32 to −1.22 eV.", "The remaining notes are on the crystal's structure and ground state.", "The magnetic order is undecided, since no order with opposed spins was tried. DFT often gives a metal weak moments that the real one lacks, so this one's may not be real."]}, "run_times": {"this_property": ["Our DFT code, r²SCAN single point with density of states, 2 runs (6 atoms, 18×18×18 k-mesh for the density of states, spin-polarised): 50 s (10×10×10 k-mesh) and 2.0 min (15×15×15 k-mesh) on 16 vCPUs (AMD EPYC)."]}}